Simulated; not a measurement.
{"formula": "Hf3C2", "space_group": "R-3m", "property": "electric field gradients and quadrupole couplings", "method": {"name": "r²SCAN", "program": "dft", "known_error": "In our tests on 74 crystals, 83 quadrupole couplings of various elements lay typically 10% from the measured ones, and within 25% four times in five, though small ones can be far off."}, "notes": ["The gradients are for atoms at rest. Vzz is the tensor's principal value of largest size. A coupling is the size of eQVzz/h, for the isotope's tabulated quadrupole moment Q (Stone, IAEA, INDC(NDS)-0833, 2021). A site's number counts its element's sites in the structure's order.", "Spin–orbit coupling is left out, which can move the gradients at and beside Hf. In our tests it moved some heavy elements' by next to nothing, and Bi's in Bi₂Se₃ by over half."], "caution": "Some of these results are doubtful; see the notes after them.", "structure": {"cell": {"a": 3.287, "c": 23.88}, "sites": [["Hf", "3a", 0, 0, 0], ["Hf", "6c", 0, 0, 0.2256], ["C", "6c", 0, 0, 0.3911]], "relaxed_in": "r²SCAN", "starting_structure": "a calculated one from the Alexandria database"}, "values": {"sites": {"Hf1": {"Vzz_1e21_V_per_m2": -0.9, "asymmetry": 0.0, "Vzz_axis": "along c", "isotope": "177Hf", "quadrupole_coupling_size_MHz": 73.4, "highest_NQR_line_MHz": 15.7}, "Hf2": {"Vzz_1e21_V_per_m2": 3.58, "asymmetry": 0.0, "Vzz_axis": "along c", "isotope": "177Hf", "quadrupole_coupling_size_MHz": 291, "highest_NQR_line_MHz": 62.4}, "C": {"Vzz_1e21_V_per_m2": 0.41, "asymmetry": 0.0}}}, "ground_state": {"method": "r²SCAN", "program": "dft", "energy_above_hull_meV_per_atom": 32, "magnetic_order": "none"}, "notes_on_the_results": {"notes": ["At C, a coarser mesh of k-points may change the gradient by up to a quarter, or by 0.04 × 10²¹ V/m² where it is small.", "The remaining notes are on the crystal's structure and ground state.", "The crystal lies 32 meV per atom above another structure of this formula, one from Alexandria in space group Fddd."]}, "run_times": {"this_property": ["r²SCAN single point with electric field gradients (5 atoms, 6,272 k-points): 11 s on 16 vCPUs (AMD EPYC).", "r²SCAN single point with electric field gradients (5 atoms, 2,646 k-points): 18 s on 4 vCPUs (AMD EPYC).", "Together these used 4.1 vCPU-minutes."]}}